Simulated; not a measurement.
{"formula": "Ca2La2RhPt2", "space_group": "C2/m", "property": "orbital make-up of the electronic states", "method": {"name": "r²SCAN, with Löwdin's projections of the states", "program": "our DFT code", "known_error": "In our tests on 61 crystals, our DFT code and VASP agreed within 0.05 eV on a centre and 1 point on a share nine times in ten, but another choice of orbitals often changes a share by 10 to 60% of itself, and typically moves a centre by 0.1 eV, or by 0.3 for an early metal's d and 0.7 for a metal's p."}, "notes": ["Our DFT code projects the states on free atoms' orbitals, made orthogonal by Löwdin's method, and our own script averages over energy, so counts and shares are approximate.", "A shell's centre is the mean energy of the middle 80% of its filled states, over all its element's atoms, and its marks are the means around their 10% and 90% points. Its count includes its share of the bonds, so a formally empty shell has one too.", "Energies are from the Fermi level, and states are counted down to −12 eV, or −17 for La 5d. A shell may have gaps between its marks, so its centre is a mean and needn't be a level. Weight in a distant band can pull a mark far out, and the centre too.", "Densities of states are of both spins, and are converged to about 5%, except beside narrow peaks and in dips. Those at the Fermi level are averaged over about 0.1 eV, so beside a steep edge they take in its tail.", "The rest of the states lies in shells that aren't named, such as most elements' outer s, or in no orbital, as between the atoms. Most metals' empty p shells aren't projected on, so their neighbours' counts and shares take in part of that weight.", "The empty d shell of Ca is projected on for the shares, and not for the counts.", "The d shells of Ca and La are wide enough to take in part of the neighbours' states, so their weight in the filled states and at the Fermi level can be too high.", "The f shell of La is empty in the free atom, so its count is mixed in from other states, and its weight in the filled states and at the Fermi level depends much on the projection.", "These states are calculated without spin–orbit coupling, which would split Pt 5d."], "structure": {"cell": {"a": 14.47, "b": 3.9, "c": 7.683, "beta": 115.96}, "sites": [["Ca", "4i", 0.2187, 0, 0.2821], ["La", "4i", 0.4698, 0, 0.2353], ["Rh", "2a", 0, 0, 0], ["Pt", "4i", 0.1108, 0, 0.5433]], "relaxed_in": "r²SCAN", "starting_structure": "a calculated one from the Alexandria database"}, "values": {"filled_shells": {"La 5d": {"electrons_per_atom": 2.2, "centre_eV": -2.41, "lower_mark_eV": -4.1, "upper_mark_eV": -0.3}, "La 4f": {"electrons_per_atom": 0.2, "centre_eV": -2.25, "lower_mark_eV": -3.5, "upper_mark_eV": -0.5}, "Rh 4d": {"electrons_per_atom": 8.5, "centre_eV": -2.24, "lower_mark_eV": -3.1, "upper_mark_eV": -1.8}, "Pt 5d": {"electrons_per_atom": 9.2, "centre_eV": -3.05, "lower_mark_eV": -3.8, "upper_mark_eV": -2.1}}, "states_at_the_fermi_level_per_eV_per_atom": 0.6, "mean_states_per_eV_per_atom_in_ranges_from_the_fermi_level": {"−1.5 to 0 eV": 0.4, "−0.3 to 0 eV": 0.52, "0 to 0.3 eV": 0.53, "0 to 1.5 eV": 0.69}, "shares_at_the_fermi_level_percent": {"La 5d": 42, "Ca 3d": 15, "Pt 5d": 6, "Rh 4d": 5, "La 4f": 3, "the rest": 30}, "states_at_the_fermi_level_per_eV_per_atom_of_its_element": {"Ca 3d": 0.32, "La 5d": 0.88, "La 4f": 0.066, "Rh 4d": 0.19, "Pt 5d": 0.12}}, "ground_state": {"method": "r²SCAN", "program": "our DFT code", "energy_above_hull_meV_per_atom": 90, "magnetic_order": "none"}, "notes_on_the_results": {"notes": ["Within 1.5 eV of the Fermi level the density of states, per eV and atom and averaged over about 0.1 eV, is highest (0.96) at +1.40 eV. Within 1.5 eV of the Fermi level it is lowest (0.20) at −1.05 eV."]}, "run_times": {"this_property": ["Our DFT code, r²SCAN single point with density of states, 2 runs (7 atoms, 500 k-points, 3,240-point k-mesh for the density of states): 1.7 to 1.8 min each on 16 vCPUs (Intel Xeon).", "Of these, the runs added for the analysis of the shells (methods run: r²SCAN) used 29 vCPU-minutes.", "Of these, the runs added for the analysis of the Fermi level (methods run: r²SCAN) used 27 vCPU-minutes.", "A calculation may also rest on runs that weren't added for it."]}}